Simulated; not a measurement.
{"formula": "LuAgPb", "space_group": "P-62m", "property": "relaxed structure and formation energy", "method": {"name": "r²SCAN", "program": "our DFT code", "known_error": "On alloys and other crystals with few anions or none in our tests, it missed measured formation enthalpies by 0.05 eV per atom and volumes by 1.5% on average. Its competing phases and elements may have used one too. Put on one zero, their energies agreed within 0.13 meV per atom in nine of ten, but about one magnetic run in fifty ended in another state."}, "notes": ["A learned potential took the relaxation's first steps, and DFT finished it. No distortion of lower symmetry was looked for, except any that an order of spins or orbitals brings, so the crystal may be unstable against one.", "The values with spin–orbit coupling rest on a further run, with no atom moved. All the others leave it out. In our tests on six compounds, our DFT code and VASP differed by 0.01 eV per atom on average in the coupling's effect on the formation energy.", "The hull is built from a list of measured and predicted phases of these elements, in the same method. Most of those were relaxed by a learned potential and then loosely by DFT, which in a few left the potential's cell as it was.", "In our tests the cohesive energies of 22 transition metals missed by 0.4 eV per atom on average, and a compound carries its elements' errors in proportion.", "Without spin–orbit coupling, which lowers free atoms of Tl, Pb, Bi and Po, the cohesive energy is too high.", "The states at the Fermi level are averaged over about 0.1 eV.", "A label such as Pb1 counts that element's sites, in the structure's order.", "The formation energy is relative to hcp Lu (ferromagnetic in r²SCAN, unlike the real metal; the moments lower it by about 25 meV per atom), fcc Ag and fcc Pb.", "A real form can lie above another if it is made at high pressure or temperature. DFT can also misrank two forms, as r²SCAN puts rutile above anatase, and hcp Co above bcc."], "values": {"formation_energy_eV_per_atom": -0.365, "energy_above_hull_meV_per_atom": 20, "cohesive_energy_eV_per_atom": 3.7, "band_gap_eV": 0.0, "states_at_fermi_level_per_eV_per_atom": 0.12, "unenhanced_sommerfeld_coefficient_mJ_per_K2_per_mol_of_atoms": 0.29, "density_g_per_cm3": 11.49, "volume_Å3_per_atom": 23.6, "magnetic_order": "none", "formation_energy_with_spin_orbit_eV_per_atom": -0.376, "band_gap_with_spin_orbit_eV": 0.0, "states_at_fermi_level_with_spin_orbit_per_eV_per_atom": 0.12, "dimensions_of_bonding": 3, "is_polar": false, "nearest_neighbours_Å": {"Ag–Pb": 2.84, "Lu–Pb": 3.14}, "neighbours": {"Lu": "5 Pb (4 at 3.14 and 1 at 3.18 Å), 6 Ag (2 at 3.28 and 4 at 3.56 Å) and 4 Lu at 3.81 Å", "Ag": "4 Pb (2 at 2.84 and 2 at 2.89 Å), 2 Ag at 3.16 Å and 6 Lu (2 at 3.28 and 4 at 3.56 Å)", "Pb1": "6 Ag at 2.89 Å and 3 Lu at 3.18 Å", "Pb2": "3 Ag at 2.84 Å and 6 Lu at 3.14 Å"}, "lowest_mixture_of_other_formulas": [{"formula": "Lu5Pb4", "space_group": "Cmce", "share_of_atoms": 0.5, "formation_energy_eV_per_atom": -0.58, "structure_is_by_analogy": true}, {"formula": "Ag", "share_of_atoms": 0.333}, {"formula": "LuPb2", "space_group": "Cmcm", "share_of_atoms": 0.167, "formation_energy_eV_per_atom": -0.35, "structure_is_by_analogy": true}], "energy_above_that_mixture_meV_per_atom": -17}, "structure": {"cell": {"a": 7.399, "c": 4.48}, "sites": [["Lu", "3f", 0.43, 0, 0], ["Ag", "3g", 0.7536, 0, 0.5], ["Pb", "1a", 0, 0, 0], ["Pb", "2d", "1/3", "2/3", 0.5]], "relaxed_in": "r²SCAN", "before_relaxation": {"source": "a calculated one from the Materials Project", "space_group": "P-62m", "cell": {"a": 7.401, "c": 4.463}, "sites": [["Lu", "3f", 0.4289, 0, 0], ["Ag", "3g", 0.7526, 0, 0.5], ["Pb", "1a", 0, 0, 0], ["Pb", "2d", "1/3", "2/3", 0.5]]}}, "notes_on_the_results": {"notes": ["The crystal lies 20 meV per atom above another structure of this formula, one built by analogy with a form of HoAgPb, in space group P6_3mc. That structure has a formation energy of −0.384 eV per atom and 23.9 Å³ per atom, and is listed with 6 atoms in its primitive cell. On its own mesh of k-points, that structure's gap is zero in r²SCAN.", "The relaxed crystal is itself among the listed phases, one from the Materials Project, and the Materials Project or the COD lists a sample in its space group.", "No lower state came from starting with parallel spins.", "It has no gap, as the valence and conduction bands overlap, by at least 0.58 eV.", "With spin–orbit coupling it has no gap, as the valence and conduction bands overlap by at least 0.74 eV. Without it there is none, as they overlap by at least 0.58 eV. The two overlaps come from different k-points, so a change in them needn't all be the coupling's."]}, "run_times": {"relaxation_and_ground_state": ["Our DFT code, r²SCAN single point, 5 runs (9 atoms): from 13 s (200 k-points, light settings) to 28 s (539 k-points) on 4 vCPUs (AMD EPYC), summing to 1.9 min.", "Our DFT code, r²SCAN relaxation (9 atoms, 225 k-points, 5 steps): 35 s on 4 vCPUs (AMD EPYC).", "Our DFT code, r²SCAN single point with band energies, 2 runs (9 atoms, 243 k-points): 16 s (bands at 116 k-points) and 50 s (bands at 307 k-points) on 16 vCPUs (AMD EPYC).", "Our DFT code, r²SCAN single point with band energies, 2 runs (9 atoms, 243 k-points): 18 s (bands at 8 k-points) and 24 s (bands at 21 k-points) on 4 vCPUs (AMD EPYC).", "Our DFT code, r²SCAN single point with density of states (9 atoms, 112 k-points, 896-point k-mesh for the density of states): 28 s on 4 vCPUs (AMD EPYC).", "Our DFT code, r²SCAN+SOC single point with density of states (9 atoms, 112 k-points, 896-point k-mesh for the density of states): 43 s on 16 vCPUs (AMD EPYC).", "Our DFT code, r²SCAN+SOC single point with band energies (9 atoms, 112 k-points, bands at 10 k-points): 19 s on 16 vCPUs (AMD EPYC).", "Together these used 49 vCPU-minutes."]}}